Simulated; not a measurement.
{"formula": "CeRh6Si4", "space_group": "P-6m2", "property": "altermagnetism and spin splitting", "method": {"name": "r²SCAN", "program": "dft", "known_error": "Its classing of a given order agreed with a second analysis for all 137 antiferromagnets in our tests, so it is as sure as the calculated order and structure."}, "notes": ["The remaining notes are on the crystal's structure and ground state.", "r²SCAN leaves the 4f electron of trivalent Ce at the Fermi level, which can make an insulator a metal. A partly filled 4f shell has several states in r²SCAN, and a calculation can end in one that is up to 0.1 eV per atom above the lowest."], "caution": "The crystal's structure or ground state is in some doubt; see the notes after the results.", "values": {"is_altermagnet": false, "largest_spin_moment_within_a_sphere_μB": 0.3}, "structure": {"cell": {"a": 6.978, "c": 3.788}, "sites": [["Ce", "1a", 0, 0, 0], ["Rh", "3j", 0.5323, 0.4677, 0], ["Rh", "3k", 0.1986, 0.8014, 0.5], ["Si", "1c", "1/3", "2/3", 0], ["Si", "3k", 0.7978, 0.2022, 0.5]], "relaxed_in": "r²SCAN", "starting_structure": "a calculated one from the Open Quantum Materials Database"}, "ground_state": {"method": "r²SCAN", "program": "dft", "energy_above_hull_meV_per_atom": 0, "magnetic_order": "antiferromagnetic", "kind_of_order_is_decided_in_this_method": false}, "notes_on_the_results": {"notes": ["In the calculated order, spins are opposed in all of the Ce–Ce pairs at 3.79 Å. The real crystal's pattern can be another.", "It isn't an altermagnet, since a translation takes one spin's atoms to the other's, which makes the two spins' bands the same at every k-point. None of the orders that were searched is one.", "The remaining notes are on the crystal's structure and ground state.", "The magnetic order is undecided, since the lowest states are too close to rank with confidence. Only some starts reach its moments, and DFT often gives such a metal moments that the real one lacks, so this one's may not be real."]}}